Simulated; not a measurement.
{"formula": "MnSnGe2Br8", "space_group": "P-1", "property": "magnetic ordering temperature, exchange couplings and magnons", "method": {"name": "r²SCAN+U+rVV10 (U = 1.7 eV on Mn) fit to collinear orders' energies, with a classical Monte Carlo", "program": "The DFT code and UppASD 6.0.2", "known_error": "On oxides and fluorides with a U it was mostly too low, and came within a quarter of the measured ordering temperature for 7 of 9 in our first test but only 1 of 11 in a second, where it gave 0.1 to 2 times the measured one, and it was far too high for a ferromagnetic iodide."}, "notes": ["The couplings are from the energies of collinear orders, with the relaxed crystal held. 14 runs were made, in cells of up to 24 atoms. The k-meshes have 16 to 27 points.", "The Curie–Weiss temperature is much rougher than an ordering temperature, and can have the wrong sign where couplings compete.", "A coupling's neighbours are the number of such pairs that an atom of its first site has, on average.", "With the same couplings, quantum spins S would have mean-field and Curie–Weiss temperatures (S + 1)/S times as large as these classical ones.", "With a U the couplings and magnons may still be too strong. Classical spins order too low, which can hide that in the temperature.", "The values leave out spin–orbit coupling.", "The remaining notes are on the crystal's structure and ground state.", "In our tests on five chlorides and bromides, the gap in r²SCAN with a U was up to 1.5 eV too narrow.", "r²SCAN+U+rVV10 can choose the wrong magnetic order, or give one to a crystal that really has none."], "caution": "Some of these results are doubtful; see the notes after them.", "structure": {"cell": {"a": 6.366, "b": 6.894, "c": 8.369, "alpha": 89.32, "beta": 89.99, "gamma": 88.31}, "sites": [["Mn", "1a", 0, 0, 0], ["Sn", "1b", 0, 0, 0.5], ["Ge", "2i", 0.4692, 0.4621, 0.7618], ["Br", "2i", 0.2276, 0.8284, 0.7751], ["Br", "2i", 0.236, 0.3279, 0.981], ["Br", "2i", 0.2661, 0.8642, 0.2313], ["Br", "2i", 0.2599, 0.3485, 0.5222]], "relaxed_in": "r²SCAN+U+rVV10 (U = 1.7 eV on Mn)", "starting_structure": "a calculated one from the Alexandria database"}, "values": {"neel_temperature_K": 3.8, "mean_field_temperature_K": 6.3, "curie_weiss_temperature_K": -7.8, "model_keeps_the_order": true, "magnon_bandwidth_meV": 0.73, "mean_spins_with_what_they_induce_μB": {"Mn": 5.0}, "chief_couplings": [{"pair": "Mn–Mn", "distance_Å": 6.37, "neighbours": 2, "spins": "opposed", "J_meV": -0.27}, {"pair": "Mn–Mn", "distance_Å": 6.89, "neighbours": 2, "spins": "parallel", "J_meV": -0.1}, {"pair": "Mn–Mn", "distance_Å": 8.37, "neighbours": 2, "spins": "opposed", "J_meV": -0.09}, {"pair": "Mn–Mn", "distance_Å": 9.24, "neighbours": 2, "spins": "opposed", "J_meV": -0.55}]}, "ground_state": {"method": "r²SCAN+U+rVV10", "program": "dft", "energy_above_hull_meV_per_atom": 50, "magnetic_order": "antiferromagnetic"}, "notes_on_the_results": {"notes": ["They are fitted to E = −Σ J e·e over pairs of unit vectors, so a positive J favours parallel spins. There are 4 couplings, out to 9.2 Å, which take in those of longer bonds. The fit misses the energies by 0.02 meV per spin, where those energies span 1.8 meV per spin. So large a misfit could hide weak couplings that matter, so the results are rough.", "All of one atom's couplings add up to: Mn +1.62 meV. In such a sum each counts as positive where it favours this order. In the model, parallel spins lie 1.8 meV per spin above this order, with the structure held.", "In the model this order is stable against every small turn, so no spiral, canting or other order lies lower.", "The order's stiffness depends on distant couplings, which stand in for all longer ones, so the Monte Carlo's figure is rough.", "The magnons are from linear spin-wave theory without anisotropy, and long waves travel at 0.82 km/s in the fastest direction and 0.19 in the slowest. But the long waves depend too much on distant couplings for that to be given as a value."]}, "run_times": {"this_property": ["r²SCAN+U+rVV10 single point, 14 runs (24 atoms, spin-polarised): from 13 s (16 k-points) to 29 s (3×3×3 k-mesh) on 16 vCPUs (Intel Xeon), summing to 4.1 min.", "UppASD, classical Heisenberg Monte Carlo temperature scan with the model's ground state and spin waves (2 spins and 8 couplings per cell, supercells of some thousands of spins): 16 s on 16 vCPUs (Intel Xeon).", "Together these used 70 vCPU-minutes."]}}